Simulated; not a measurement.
{"formula": "La4Co2Sn5", "space_group": "C2/m", "property": "Mössbauer parameters", "of": {"nucleus": "119Sn"}, "method": {"name": "r²SCAN", "program": "dft", "known_error": "In our tests its isomer shifts missed 27 measured ones by 0.12 mm/s on average, and its splittings were typically a quarter off, and too large for tin(II)."}, "notes": ["The parameters are for atoms at rest. Velocities are for the γ ray of 23.87 keV. The splitting has the sign of eQVzz, for the excited level's tabulated quadrupole moment Q of −132 mb (Stone, IAEA, INDC(NDS)-0833, 2021). A site's number counts its element's sites in the structure's order.", "The hyperfine field rests on the calculated magnetic order, leaves out its orbital and dipolar parts, and isn't given as a value. At Sb in Pd₂MnSb it was 15% too large (Phys. Rev. C 13, OSTI 7362589).", "The isomer shift is against CaSnO₃ or SnO₂, from the density at the nucleus by a straight line that is fitted to the measured shifts of 27 sites. How well it ranks similar crystals hasn't been tested.", "Spin–orbit coupling is left out, which can move the gradients at and beside Sn. In our tests it moved some heavy elements' by next to nothing, and Bi's in Bi₂Se₃ by over half.", "The gradients are those of the magnetic state, whose order, uneven filling of the orbitals or slight distortion can give a site a gradient or an asymmetry that the structure's symmetry forbids.", "The remaining notes are on the crystal's structure and ground state.", "r²SCAN puts the magnetic metals Cr, Fe and Co too low in energy beside many of their compounds, so one that has been made can seem unstable, most of all where that element is among its competing phases.", "r²SCAN can give a metal moments that are too large, or that the real one lacks, and can choose the wrong order."], "structure": {"cell": {"a": 14.589, "b": 4.675, "c": 11.191, "beta": 129.34}, "sites": [["La", "4i", 0.0647, 0, 0.725], ["La", "4i", 0.3338, 0, 0.7193], ["Co", "4i", 0.2272, 0, 0.1432], ["Sn", "2a", 0, 0, 0], ["Sn", "4i", 0.3484, 0, 0.0237], ["Sn", "4i", 0.3752, 0, 0.4464]], "relaxed_in": "r²SCAN", "starting_structure": "a calculated one from the Materials Project"}, "values": {"sites": {"Sn1": {"isomer_shift_mm_per_s": 1.99, "quadrupole_splitting_mm_per_s": 2.07, "Vzz_1e21_V_per_m2": -24.9, "asymmetry": 0.12, "Vzz_axis": "at 38° to its shortest bond (to Co)", "contact_hyperfine_field_T": null}, "Sn2": {"isomer_shift_mm_per_s": 1.95, "quadrupole_splitting_mm_per_s": 1.61, "Vzz_1e21_V_per_m2": -18.8, "asymmetry": 0.44, "Vzz_axis": "at 58° to its shortest bond (to Co)", "contact_hyperfine_field_T": null}, "Sn3": {"isomer_shift_mm_per_s": 1.87, "quadrupole_splitting_mm_per_s": -1.29, "Vzz_1e21_V_per_m2": 15.5, "asymmetry": 0.08, "Vzz_axis": "at 72° to its shortest bond (to Co)", "contact_hyperfine_field_T": null}}, "mean_isomer_shift_mm_per_s": 1.93}, "ground_state": {"method": "r²SCAN", "program": "dft", "energy_above_hull_meV_per_atom": 52, "magnetic_order": "antiferromagnetic"}, "notes_on_the_results": {"notes": ["At Sn1 the calculation gives a contact hyperfine field of size 2.5 T.", "At Sn2 the calculation gives a contact hyperfine field of size 16.5 T.", "At Sn3 the calculation gives a contact hyperfine field of size 1.5 T.", "By Löwdin's projections, Sn1's valence shell holds 1.44 s and 2.87 p electrons, of which the p orbital along the axis of Vzz holds 1.15 electrons, and the two across it 0.86 each on average; Sn2's valence shell holds 1.41 s and 2.95 p electrons, of which the p orbital along the axis of Vzz holds 1.12 electrons, and the two across it 0.92 each on average; Sn3's valence shell holds 1.39 s and 3.10 p electrons, of which the p orbital along the axis of Vzz holds 0.89 electrons, and the two across it 1.10 each on average. These counts move charge from anions to cations, so they compare only between sites with like neighbours, and to about 0.03 electron. In our tests such counts followed large changes of a gradient, but not always those of about 10%. In a few test crystals an s electron was worth about +3.6 mm/s of shift, and a p electron −0.4."]}, "run_times": {"this_property": ["r²SCAN single point with electric field gradients, 2 runs (22 atoms, spin-polarised): 2.1 min (192 k-points) and 3.9 min (405 k-points) on 16 vCPUs (AMD EPYC).", "r²SCAN single point (22 atoms, 192 k-points, spin-polarised): 2.7 min on 16 vCPUs (AMD EPYC).", "Together these used 2.3 vCPU-hours."]}}